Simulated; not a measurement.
{"formula": "Pb5PoS4", "space_group": "Immm", "property": "spin–orbit splittings at the band edges", "method": {"name": "r²SCAN with spin–orbit coupling", "program": "dft", "known_error": "In our tests on 11 semiconductors with no atom heavier than tellurium, r²SCAN's split-off energies were typically 5% under the measured ones (in Carrier and Wei, arXiv:cond-mat/0403409), while its gaps are usually too narrow, and its spin splittings have had only one test against measurement (Sakano et al., arXiv:1205.3005)."}, "notes": ["The bands, and so the gap, were made self-consistent with spin–orbit coupling, with no atom moved.", "The remaining notes are on the crystal's structure and ground state.", "Nearly all the compounds of Po from which the hull is built are copies of like elements' compounds, so a missing competing phase is likelier than usual.", "Without spin–orbit coupling, the gap in r²SCAN+rVV10 of a compound of Pb, Bi or Po can be far wider than the real one, as it is in PbTe and Bi₂Te₃."], "values": {"r²SCAN_gap_without_the_coupling_eV": 0.11, "r²SCAN_gap_with_the_coupling_eV": 0.0}, "structure": {"cell": {"a": 4.287, "b": 6.137, "c": 21.485}, "sites": [["Pb", "2a", 0, 0, 0], ["Pb", "4i", 0, 0, 0.1964], ["Pb", "4i", 0, 0, 0.3864], ["Po", "2d", 0.5, 0, 0.5], ["S", "4j", 0.5, 0, 0.1011], ["S", "4j", 0.5, 0, 0.2938]], "relaxed_in": "r²SCAN+rVV10", "starting_structure": "a guess, made by putting other elements into another crystal's structure, with its cell estimated from like compounds, by learned potentials and a fit to DFT's volumes"}, "ground_state": {"method": "r²SCAN+rVV10", "program": "dft", "energy_above_hull_meV_per_atom": 53, "magnetic_order": "none"}, "notes_on_the_results": {"notes": ["With the coupling any gap is under 0.05 eV in this functional, so there are no band edges to tell of."]}, "run_times": {"this_property": ["r²SCAN single point, 2 runs (10 atoms): 22 s (36 k-points) and 64 s (200 k-points) on 4 vCPUs (Intel Xeon).", "r²SCAN single point with band energies (10 atoms, 80 k-points, bands at 92 k-points): 24 s on 16 vCPUs (Intel Xeon).", "r²SCAN single point with band energies, 2 runs (10 atoms, 80 k-points): 19 s (bands at 5 k-points) and 27 s (bands at 36 k-points) on 4 vCPUs (Intel Xeon).", "r²SCAN+SOC single point with band energies (10 atoms, 64 k-points, with a search for the band edges over many further k-points): 5.4 min on 16 vCPUs (Intel Xeon).", "Together these used 1.7 vCPU-hours."]}}